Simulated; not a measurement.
{"property": "capture of carriers at a defect's level", "host": "β-Si₃N₄", "formula": "Si3N4", "space_group": "P6_3/m", "defect": "P on a site of Si next to a vacancy of Si", "symbol": "P_Si–v_Si", "level": "(-2/-3)", "method": "Every value is calculated by DFT, and not measured, in our plane-wave PAW DFT code. Each is under its method's name: the screened hybrid HSE06; DD-r²SCAN, which is r²SCAN with a share of 1/ε∞ = 0.248 of unscreened exact exchange; the middle-range hybrid HISS; or plain r²SCAN, whose gap is too narrow. The cell has 168 sites, on r²SCAN's lattice, with one mean-value k-point and smooth cutoffs centred on 480 eV (HSE06 and HISS) and 510 eV (DD-r²SCAN and r²SCAN). Each charge's start came from a search of many sites, shapes and spins in r²SCAN and HSE06, on an earlier build. HSE06 relaxed those starts. To find two states that a downhill path joins, one charge's structure is then given the other charge and relaxed. Each method relaxed both states at those spins, and followed each along the line through the minima, with closed shells kept unpolarised. Lower electronic states were searched for at both minima's structures, and not at the other points. The points take a looser SCF tolerance than the default, which moved a test's energy by under 0.2 meV. Where the carrier leaves its orbital on the defect, the difference of the two curves is extended as a straight line. Levels have Kumagai and Oba's correction (Phys. Rev. B 89, 195205), and count from that method's own band edges. The ions beyond the cell are added, as a second vibration that a point charge displaces, to the relaxation energies, Huang–Rhys factors, light, barriers and cross-sections. Cross-sections follow Alkauskas, Yan and Van de Walle (Phys. Rev. B 90, 075202), on each method's anharmonic curves. All take HSE06's electron–phonon coupling with the bands within 26 meV of the edge, uncorrected for the cell's charge, and a point charge's Sommerfeld factor at HSE06's harmonic mean mass. That analysis is by our own code. There is no spin–orbit coupling, dispersion term, vibrational entropy or narrowing of the gap by vibrations.", "lab_check": {"result": "This kind missed most of the marks that were set before it was compared with measurements. Only its levels passed. The figures are HSE06's, mostly for Si, Ge and GaN, and no gate oxide or silicon nitride was checked.", "levels": "Passed in HSE06 and DD-r²SCAN, and missed in the other two. 55 of 57 were found, and missed by 0.13 eV on average (10% of the gap), and by up to 0.67. DD-r²SCAN's missed by 0.13, HISS's by 0.18 and r²SCAN's by 0.28. Differences within a host missed by 0.14 eV, which is 90% of their mean size, though those over 0.2 eV had the right sign in 93% of pairs. The only three in oxides (Ga₂O₃ and ZnO) were all about 0.4 eV too shallow (34 to 71% of their depth). HSE06's gaps of GaN and AlN are 8% too narrow, and the other hybrids' 5 to 16% too wide. Oxides' gaps may be further off.", "relaxation_energies": "Missed. 20 were too large by 0.17 eV on average (53% of the measured mean), as an offset and not a factor, and the other hybrids' were larger still. In GaN about 0.07 eV of that comes from how the measured ones are defined. Changes within a host were good to 28%, and those over 0.1 eV had the right sign in 96% of pairs. Ten phonon energies were 37% too low, largely as they leave out the ions beyond the cell.", "light": "Missed. All 16 energies were too low, by 0.45 eV on average (17%; DD-r²SCAN's missed by 12% and HISS's by 11%) and by up to 1.3 in ZnO, though changes over 0.2 eV within a host all had the right sign. Ten widths in GaN were within 11% on average, but their order was unreliable.", "cross_sections": "Missed badly. 30 of 44 got a value. The 16 that release under three times their relaxation energy were off by a median factor of 10, and by up to 10⁵. The other 14 were off by a median factor of about 6,000, and by up to 10¹⁰ or more, nearly all too low, as were all 7 at attractive centres.", "barriers": "Missed. The cross-sections' own had a value for only 11, which missed by 0.02 eV on average, or as much as their size. Of the 16 classical barriers on the curves, 8 were under 0.1 eV, and the rest were 0.12 to 2.3 eV. So a high barrier or a small cross-section here doesn't show that the real capture is slow."}, "known_error": "A random sample, of 69 levels of 25 defects, was repeated in HSE06 in a cell about twice as large, at one k-point. In gaps over 2 eV the levels moved by 0.3% of the gap on average, the relaxation energies by 1.5% of their mean and the barriers by 5% of theirs. In narrower gaps those were 1.3%, 7% and 27%, the last mostly in a few cases. Cross-sections typically moved under twofold, but at worst by over 10⁵ (in Ge). By the later, fuller set of those repeats, about one in nine distances between the minima, and one in seven Huang–Rhys factors, moved by 10% or more. Searching 26 crossings in all coordinates changed their barriers by about 20% of their mean, and lowered 5 by over 0.1 eV. In a small cell, VASP's HSE06 repeated 172 sums of the two relaxation energies to 0.3% of their mean in the wider gaps, and to 0.5% in the narrower. In one more it ended in another electronic state, and was 55% higher. A barrier that rests on an extended curve is rough. Searching 61 defects again, with three times the random moves, found a lower state at 7 of their 183 stable charges (4%).", "definitions": "Q is the mass-weighted distance along the straight line from the higher charge's minimum (x = 0) to the lower's (x = 1). A charge's relaxation energy is its energy at the other's structure above its own minimum. Its phonon energy is from the cell's curvature along Q about that minimum, and its Huang–Rhys factor counts the phonons in its relaxation. A barrier on the curves is the least classical energy at which the two states meet, with the carrier at its band's edge. Tunnelling or a crossing off the line can make a real activation energy far lower, and a repulsive centre's field adds to it. Marcus's is (released − λ)²/4λ, for the mean relaxation energy λ, where the two are within twofold. A capture is inverted if it releases more than the final charge's relaxation energy. Light's energies are vertical ones, between the level and that band's edge. They're given where they lie in the gap and both charges keep the carrier on the defect, and don't show that it glows. A width is at half height, for a Gaussian. It takes one vibration along the line for all those in the cell, and so is narrower than they would give wherever soft and stiff ones both take part. A cross-section is for direct capture by many phonons alone, into one final structure, and is the coefficient over √(3kT/m), with the density-of-states mass. It leaves out capture through excited or hydrogen-like states, other vibrations, Auger capture and light, so a real one can be far larger. The carrier is taken to be in its band, though many oxides trap holes by themselves. A host's atom between the sites, with an empty site beside it, has sometimes just swung aside by about 1 Å, with its bonds whole. A small v is a vacancy.", "notes_with_values_in_HSE06_unless_they_name_another_method": ["Some of these results are doubtful; see the notes after them."], "band_gap_eV": {"HSE06": 5.77, "DD-r²SCAN": 6.95, "HISS": 6.62, "r²SCAN": 4.99}, "level_above_valence_band_eV": {"HSE06": 2.88, "DD-r²SCAN": 3.48, "HISS": 3.38, "r²SCAN": 2.34}, "distance_between_the_minima_u½Å": {"HSE06": 1.3, "DD-r²SCAN": 1.22, "HISS": 1.22, "r²SCAN": 1.19}, "longest_move_of_an_atom_Å": {"HSE06": 0.14, "DD-r²SCAN": 0.13, "HISS": 0.13, "r²SCAN": 0.12}, "part_of_each_relaxation_energy_from_ions_beyond_the_cell_eV": 0.21, "states": [{"charge": -2, "net_spin_μB": 1, "structure_in_HSE06": "One Si lies between the sites, with 4 N at 1.65 to 1.79 Å. One P lies on a 4-fold site of Si, with 4 N at 1.53 to 1.70 Å. A 4-fold site of Si is empty, 2.21 Å from the Si and 2.89 Å from the P. A 4-fold site of Si is empty, 1.04 Å from the Si and 4.20 Å from the P. The two empty sites are 3.00 Å apart. Those two atoms are 3.68 Å apart.", "relaxation_energy_eV": {"HSE06": 0.78, "DD-r²SCAN": 0.86, "HISS": 0.91, "r²SCAN": 0.68}, "phonon_energy_meV": {"HSE06": 55, "DD-r²SCAN": 61, "HISS": 63, "r²SCAN": 54}, "Huang_Rhys_factor": {"HSE06": 12.0, "DD-r²SCAN": 12.0, "HISS": 13.0, "r²SCAN": 10.0}}, {"charge": -3, "net_spin_μB": 0, "structure_in_HSE06": "One Si lies between the sites, with 4 N at 1.58 to 1.82 Å. One P lies on a 4-fold site of Si, with 4 N at 1.53 to 1.70 Å. A 4-fold site of Si is empty, 2.13 Å from the Si and 2.89 Å from the P. A 4-fold site of Si is empty, 1.06 Å from the Si and 4.20 Å from the P. The two empty sites are 3.00 Å apart. Those two atoms are 3.63 Å apart.", "relaxation_energy_eV": {"HSE06": 0.89, "DD-r²SCAN": 0.94, "HISS": 0.98, "r²SCAN": 0.8}, "phonon_energy_meV": {"HSE06": 58, "DD-r²SCAN": 65, "HISS": 67, "r²SCAN": 60}, "Huang_Rhys_factor": {"HSE06": 13.0, "DD-r²SCAN": 13.0, "HISS": 13.0, "r²SCAN": 12.0}}], "electron_capture": {"reaction": "P_Si–v_Si(-2) + e⁻ → P_Si–v_Si(-3)", "centre": "repulsive", "energy_released_eV": {"HSE06": 2.89, "DD-r²SCAN": 3.47, "HISS": 3.25, "r²SCAN": 2.65}, "Marcus's_barrier_eV": {"HSE06": 1.26, "DD-r²SCAN": 1.84, "HISS": 1.41, "r²SCAN": 1.24}, "emitted_light_eV": {"HSE06": 1.99, "DD-r²SCAN": 2.54, "HISS": 2.27, "r²SCAN": 1.85}, "its_width_at_0_K_eV": {"HSE06": 0.62, "DD-r²SCAN": 0.64, "HISS": 0.66, "r²SCAN": 0.6}, "absorbed_light_that_frees_the_carrier_eV": {"HSE06": 3.67, "DD-r²SCAN": 4.33, "HISS": 4.15, "r²SCAN": 3.33}, "doubts_on_the_cross_section": "In HSE06 the capture releases over three times its relaxation energy, where one vibration gives far too little, and other routes usually take over. A point charge overstates the repulsion of so heavy or weakly screened a carrier.", "direct_multiphonon_cross_section_at_300_K_cm²": {"HSE06": "under 1e-24", "DD-r²SCAN": "under 1e-24", "HISS": "under 1e-24", "r²SCAN": "under 1e-24"}, "in_HSE06": {"coupling_eV_per_u½Å": 0.017, "coupling_taken_at": "P_Si–v_Si(-3)", "Sommerfeld_factor_at_300_K": 1.1e-05}}, "hole_capture": {"reaction": "P_Si–v_Si(-3) + h⁺ → P_Si–v_Si(-2)", "centre": "attractive", "energy_released_eV": {"HSE06": 2.88, "DD-r²SCAN": 3.48, "HISS": 3.38, "r²SCAN": 2.34}, "barrier_rests_on_an_extended_curve_in": "HSE06, DD-r²SCAN, HISS and r²SCAN", "barrier_on_the_curves_eV": {"DD-r²SCAN": "over 2.5"}, "Marcus's_barrier_eV": {"HSE06": 1.25, "DD-r²SCAN": 1.85, "HISS": 1.58, "r²SCAN": 0.86}, "emitted_light_eV": {"HSE06": 2.1, "DD-r²SCAN": 2.62, "HISS": 2.47, "r²SCAN": 1.66}, "its_width_at_0_K_eV": {"HSE06": 0.54, "DD-r²SCAN": 0.59, "HISS": 0.61, "r²SCAN": 0.51}, "absorbed_light_that_frees_the_carrier_eV": {"HSE06": 3.77, "DD-r²SCAN": 4.42, "HISS": 4.35, "r²SCAN": 3.14}, "doubts_on_the_cross_section": "In HSE06 the capture releases over three times its relaxation energy, where one vibration gives far too little, and other routes usually take over. With the coupling at P_Si–v_Si(-3) instead, HSE06 gives 8.1e-24 cm². An attractive centre often captures much faster through its hydrogen-like states.", "direct_multiphonon_cross_section_at_300_K_cm²": {"HSE06": 1.2e-22, "DD-r²SCAN": "under 1e-24", "HISS": 6.7e-24, "r²SCAN": 4e-20}, "in_HSE06": {"coupling_eV_per_u½Å": 0.03, "coupling_taken_at": "P_Si–v_Si(-2)", "Sommerfeld_factor_at_300_K": 62.0, "coefficient_at_300_K_cm³_per_s": 1.4e-15, "cross_section_cm²": {"150 K": 1.3e-22, "450 K": 2.5e-22}, "its_activation_energy_near_300_K_eV": 0.02}}, "agreement_between_methods": {"the_level_lies": {"in the gap's lower half": "HSE06 and r²SCAN", "in the gap's upper half": "DD-r²SCAN and HISS"}, "the_lower_barrier_on_the_curves_is": {"the electron's": "HSE06, DD-r²SCAN, HISS and r²SCAN"}, "the_electron's_capture_is": {"inverted": "HSE06, DD-r²SCAN, HISS and r²SCAN"}, "the_hole's_capture_is": {"inverted": "HSE06, DD-r²SCAN, HISS and r²SCAN"}, "range_of_λ_among_the_hybrids_as_percent_of_its_mean": 12}, "atoms_in_HSE06": {"orbital_that_takes_the_carrier": "By Löwdin's projections at x = 0.5 and one k-point, which can make like atoms differ, it has 64% on N2 (mostly p) and 14% on N6 (mostly p), and 1% on the half of the atoms that is furthest from the defect.", "bonds_and_near_distances_that_change_most_Å_from_-2_to_-3": ["N6–N2 2.628 → 2.889", "N2–N1 3.090 → 3.004", "Si4–N2 1.663 → 1.589", "Si1–N2 1.645 → 1.580", "N10–N1 3.253 → 3.308", "Si4–N11 1.732 → 1.770", "N6–Si3 1.662 → 1.627", "Si2–N6 1.659 → 1.625", "N7–Si1 1.754 → 1.787"], "columns": "atom | place at x = 0, in Å from the defect's middle | move to x = 1, in Å | moments at x = 0 and 1, in μB | Bader charges likewise", "nearest_atoms": ["P1 | -0.91 -0.96 2.17 | 0.00 0.00 0.00 | 0.00 0.00 | 3.59 3.59", "Si1 | 0.87 0.42 -0.73 | -0.09 -0.01 0.01 | 0.04 0.00 | 3.19 3.18", "N1 | -1.74 -1.41 0.97 | 0.00 -0.04 0.02 | 0.01 0.00 | -2.24 -2.24", "N2 | -0.68 0.96 -0.70 | -0.06 -0.12 0.02 | 0.64 0.00 | -1.77 -2.32", "N3 | -0.69 0.71 2.21 | 0.00 -0.01 0.02 | 0.00 0.00 | -2.32 -2.32", "N4 | 0.66 -1.60 2.21 | 0.00 -0.01 0.00 | 0.00 0.00 | -2.32 -2.33", "N5 | -1.63 -1.42 3.64 | 0.00 -0.01 0.00 | 0.00 0.00 | -2.33 -2.33", "N6 | 0.71 3.19 -0.72 | 0.10 0.09 0.00 | 0.14 0.00 | -2.20 -2.32", "N7 | 1.75 0.84 -2.19 | -0.02 -0.01 0.01 | 0.00 0.00 | -2.39 -2.39", "N8 | 1.74 0.82 0.75 | -0.01 -0.02 0.00 | 0.00 0.00 | -2.39 -2.39", "N9 | 0.92 -1.36 -0.73 | 0.01 -0.04 0.00 | 0.01 0.00 | -2.37 -2.38", "N10 | -1.79 -1.37 -2.29 | -0.01 -0.05 -0.04 | 0.03 0.00 | -2.30 -2.31", "Si2 | 0.70 4.08 0.68 | 0.02 0.03 -0.01 | 0.01 0.00 | 3.17 3.18", "Si3 | 0.70 4.09 -2.12 | 0.03 0.03 0.01 | 0.01 0.00 | 3.18 3.18", "Si4 | -2.08 1.86 -0.73 | 0.07 -0.07 0.01 | 0.04 0.00 | 3.20 3.19", "N11 | -3.48 0.84 -0.71 | -0.04 0.03 0.00 | 0.01 0.00 | -2.38 -2.39"]}, "curves_in_HSE06": {"columns": "x | Q in u½Å | the cell's energy in eV above its own minimum, of P_Si–v_Si(-2) | of P_Si–v_Si(-3). Brackets mark a point that the curve leaves out, as one charge's electrons are changing their state there or before it, and a dash one that wasn't obtained.", "points": ["-2.05 | -2.66 | 2.595 | 6.087", "-1.51 | -1.96 | 1.400 | 4.198", "-0.99 | -1.28 | 0.602 | 2.678", "-0.48 | -0.63 | 0.143 | 1.502", "0.00 | 0.00 | 0.000 | 0.685", "0.25 | 0.32 | 0.038 | 0.386", "0.50 | 0.65 | 0.149 | 0.172", "0.75 | 0.97 | 0.330 | 0.043", "1.00 | 1.30 | 0.576 | 0.000", "1.45 | 1.88 | 1.154 | 0.140", "1.94 | 2.51 | (1.916) | 0.598", "2.44 | 3.17 | – | 1.394", "2.97 | 3.86 | – | 2.590"]}, "host_crystal": {"primitive_cell_Å": ["0.0000 0.0000 -2.9061", "3.8027 -6.5865 0.0000", "-7.6055 0.0000 0.0000"], "supercell_matrix": [[0, 2, 1], [0, 1, -1], [-4, -1, 0]], "nearest_image_Å": 13.2, "means_over_directions_in_r²SCAN": {"optical_permittivity": 4.02, "static_permittivity": 7.75, "mean_longitudinal_optical_phonon_meV": 130}, "masses_of_one_band_and_valley_in_HSE06": {"electron": {"density_of_states": 0.71, "harmonic_mean": 0.47}, "hole": {"density_of_states": 1.0, "harmonic_mean": 0.96}}}, "notes_on_the_results": {"notes_with_values_in_HSE06_unless_they_name_another_method": ["This P_Si–v_Si(-3) lies 0.12 eV above the lowest that was found at that charge, and so is metastable. The level between the two charges' lowest states is at 2.76 eV from the valence band's edge."]}, "run_times": ["HSE06 relaxation and search for lower electronic states in our DFT code, 4 runs (167 atoms): 16 to 32 s each on one H100.", "HSE06 in our DFT code: both charges' relaxations, the points of both curves, and the searches for lower electronic states (167 atoms): 125 s on one H100.", "HSE06 relaxation of the perfect supercell, and band edges in the primitive cell, in our DFT code (168 atoms): 27 s on one H200.", "HSE06 electron–phonon couplings with the band edges in our DFT code (167 atoms): 131 s on one H100.", "DD-r²SCAN in our DFT code: both charges' relaxations, the points of both curves, and the searches for lower electronic states (167 atoms): 162 s on one H100.", "DD-r²SCAN relaxation of the perfect supercell, and band edges in the primitive cell, in our DFT code (168 atoms): 17 s on one H200.", "HISS in our DFT code: both charges' relaxations, the points of both curves, and the searches for lower electronic states (167 atoms): 231 s on one H100.", "HISS relaxation of the perfect supercell, and band edges in the primitive cell, in our DFT code (168 atoms): 37 s on one H200.", "r²SCAN in our DFT code: both charges' relaxations, the points of both curves, and the searches for lower electronic states (167 atoms): 498 s on 32 vCPUs (Intel Xeon 6975P-C).", "r²SCAN relaxation of the perfect supercell, and band edges in the primitive cell, in our DFT code (168 atoms): 12 s on 32 vCPUs (AMD EPYC)."]}